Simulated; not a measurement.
{"formula": "MgRu2Ga2", "space_group": "P4/mbm", "property": "electric field gradients and quadrupole couplings", "method": {"name": "r²SCAN", "program": "dft", "known_error": "In our tests on 74 crystals, 83 quadrupole couplings of various elements lay typically 10% from the measured ones, and within 25% four times in five, though small ones can be far off."}, "notes": ["The gradients are for atoms at rest. Vzz is the tensor's principal value of largest size. A coupling is the size of eQVzz/h, for the isotope's tabulated quadrupole moment Q (Stone, IAEA, INDC(NDS)-0833, 2021)."], "caution": "Some of these results are doubtful; see the notes after them.", "structure": {"cell": {"a": 6.88, "c": 3.17}, "sites": [["Mg", "2a", 0, 0, 0], ["Ru", "4g", 0.1479, 0.6479, 0], ["Ga", "4h", 0.3521, 0.8521, 0.5]], "relaxed_in": "r²SCAN", "starting_structure": "a calculated one from the Alexandria database"}, "values": {"sites": {"Mg": {"Vzz_1e21_V_per_m2": 3.57, "asymmetry": 0.0, "isotope": "25Mg", "quadrupole_coupling_size_MHz": 17.2, "highest_NQR_line_MHz": 5.16}, "Ru": {"Vzz_1e21_V_per_m2": 2.02, "asymmetry": 0.77, "isotope": "101Ru", "quadrupole_coupling_size_MHz": 22.5, "highest_NQR_line_MHz": 6.19}, "Ga": {"Vzz_1e21_V_per_m2": 2.0, "asymmetry": 0.09, "Vzz_axis": "at right angles to c", "isotope": "69Ga", "quadrupole_coupling_size_MHz": 8.29, "highest_NQR_line_MHz": 4.15}}}, "ground_state": {"method": "r²SCAN", "program": "dft", "energy_above_hull_meV_per_atom": 57, "magnetic_order": "none"}, "notes_on_the_results": {"notes": ["Among the atoms of Ga, Vzz lies along 2 different directions.", "By Löwdin's projections, Ga's p orbital along the axis of Vzz holds 0.83 electrons, and the two across it 0.76 each on average. These counts move charge from anions to cations, so they compare only between sites with like neighbours, and to about 0.03 electron. In our tests an imbalance of under 0.2 electron followed the gradient poorly.", "At Mg and Ru, a coarser mesh of k-points may change the gradient by up to a quarter, or by 0.04 × 10²¹ V/m² where it is small.", "The remaining notes are on the crystal's structure and ground state.", "The crystal lies 57 meV per atom above another structure of this formula, one from OQMD in space group P4/mbm too but with its atoms arranged differently."]}, "run_times": {"this_property": ["r²SCAN single point with electric field gradients (10 atoms, 2,600 k-points): 15 s on 16 vCPUs (Intel Xeon).", "r²SCAN single point with electric field gradients (10 atoms, 1,274 k-points): 37 s on 4 vCPUs (Intel Xeon).", "r²SCAN single point (10 atoms, 550 k-points): 40 s on 4 vCPUs (Intel Xeon).", "Together these used 9.1 vCPU-minutes."]}}